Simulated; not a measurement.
{"formula": "La6Cu2Zn", "space_group": "Immm", "property": "plasma frequency and Fermi velocity", "method": {"name": "r²SCAN", "program": "The DFT code and BoltzTraP2 26.3.1", "known_error": "In our tests on 28 metals, its plasma frequencies missed the measured ones by 13% in the median and were mostly too high, most of all in the magnets Fe and FeSn, at 1.7 and 2.6 times the measured."}, "notes": ["BoltzTraP2 interpolated the bands from 439 irreducible k-points. The sums over the Fermi surface are at 300 K, without spin–orbit coupling. The plasma frequency is Drude's, unscreened. All electrons are taken to have one mean free path λ, which isn't calculated. Correlations that make electrons heavier are left out."], "structure": {"cell": {"a": 9.585, "b": 10.569, "c": 10.57}, "sites": [["La", "8l", 0, 0.3167, 0.2433], ["La", "8m", 0.1914, 0, 0.1622], ["La", "8n", 0.2798, 0.3317, 0], ["Cu", "4g", 0, 0.1767, 0], ["Cu", "4i", 0, 0, 0.3792], ["Zn", "2b", 0, 0.5, 0.5], ["Zn", "2d", 0.5, 0, 0.5]], "relaxed_in": "r²SCAN", "starting_structure": "a calculated one from the Alexandria database"}, "values": {"plasma_frequency_eV": 1.97, "rms_fermi_velocity_1e5_m_per_s": 2.0, "resistivity_times_mean_free_path_1e-16_ohm_m2": 27.5, "lowest_plasma_frequency_eV": 1.78, "highest_plasma_frequency_eV": 2.12, "resistivity_times_mean_free_path_along_best_axis_1e-16_ohm_m2": 23.8, "resistivity_times_mean_free_path_along_worst_axis_1e-16_ohm_m2": 32.6}, "ground_state": {"method": "r²SCAN", "program": "dft", "energy_above_hull_meV_per_atom": 40, "magnetic_order": "none"}, "notes_on_the_results": {"notes": ["The plasma frequency is 2.12 eV along a, 2.01 along b and 1.78 along c, with a root mean square of 1.97. On their own k-mesh, these sums have 1.11 states per eV and atom at the Fermi level.", "The resistivity times λ is 23.8 × 10⁻¹⁶ Ω m² along a, 27.5 along b and 32.6 along c, with a harmonic mean of 27.5."]}, "run_times": {"this_property": ["r²SCAN single point with band energies, 7 runs (18 atoms, 96 k-points): from 26 s (bands at 38 k-points) to 3.6 min (bands at 320 k-points) on 16 vCPUs, summing to 10 min.", "BoltzTraP2, band interpolation and Boltzmann transport, 4 runs (18 atoms, 13 bands): from 4 s (38 irreducible k-points) to 6 s (439 irreducible k-points) on 4 vCPUs (AMD EPYC), summing to 19 s.", "Together these used 2.7 vCPU-hours."]}}